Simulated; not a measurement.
{"what": "Modifying a surface, as before an etch: added HBr, on bare α-MoO₃(010)", "coverage": "1 HBr molecule in the cell, which is 0.8 per nm², or 1/9 for each (1×1) cell of the unreconstructed face", "series": "The coverage changes, through 1, 2, 4, 7, 9 and 14 in the cell.", "method": "Plane-wave PAW DFT in our DFT code, with a smooth cutoff centred on 570 eV, a Γ-centred 2×2 mesh, a dipole correction, and Gaussian smearing of 0.02 eV, extrapolated to zero. Slabs and gases were relaxed in r²SCAN+rVV10. RPBE, rev-vdW-DF2 and HSE06 are single points on the r²SCAN+rVV10 structures and lattice, and of those only rev-vdW-DF2 has dispersion. The cell keeps the untreated lattice, so a modified layer can be strained. Energies have no zero-point, thermal or spin–orbit terms, and none is a barrier. Each slab's energy had a search for lower electronic states, spin-polarised ones included (a lighter one in HSE06). Each gas is the lowest of a few shapes, in each functional's own lowest spin, which needn't be the measured ground state.", "starting_surface": "Mo₁₈O₅₄, over 129.2 Å². The slab was cut from the bulk crystal, with one double layer of octahedra, of which the lower Mo and two in three of their O are held. The face's indices are those of the setting Pbnm. The slab is one sheet, which is too thin for a step that removes Mo.", "search": "Basin hopping with short anneals, on the learned potentials PET-MAD-XS and PET-MAD-S (1.6), which have no spin, tried 3,747 structures, with the added atoms on the surface, in its bonds and beneath it. The lowest structures with other added elements were also tried here, first on a learned potential. The surface's own atoms could move, but none was added or lost. A structure didn't count if a molecule had come off (but for a hydride that hydrogen bonds hold), if two like added atoms had bonded, if one lay among the held atoms, or if it stood over 6 Å above the starting top. DFT calculated 16 of them and relaxed 16, with PET-MAD-S choosing the optimiser's steps. The lowest in this cell needn't be the real surface's form, nor one that it can reach.", "known_errors": "This surface's values haven't been checked against measurements. On elemental metals, r²SCAN+rVV10 overbound 14 measured adatoms by a mean 12% of their bonds (0.41 eV), and RPBE erred by 5%. Against nine measured enthalpies of reactions among main-group gases, the bare electronic energies were off by a mean 2% (0.16 eV) in r²SCAN+rVV10, 8% in RPBE, 5% in rev-vdW-DF2 and 2% in HSE06. Against four of tungsten's fluorides, which also lack spin–orbit coupling, r²SCAN+rVV10 overbound by a mean 7% (0.9 eV). Removal energies haven't been checked against measurements, and aren't etch rates. They can jump by several eV between coverages, with how well the hole heals. Of about 1,600 whose remaining atoms another calculation also reached, a fifth were over 10% lower with the rest in its lowest known form. RPBE's removal energies can be far below the others'. In one test each on Si, TiN and HfO₂, relaxing the slabs in RPBE at its own volume raised them by 1, 5 and 19% (up to 0.65 eV), which closed under a fifth of that difference. A second search, twice as hard and from another seed, ended over 0.05 eV a cell above or below the first in 3 of 78 plain overlayers, and in 33 of 76 rebuilt layers. Those 33 differed by a median 3% of the mean reaction energy (0.04 eV), and four by over 10%. On the same structures and one k-point, VASP differed from our DFT code by a mean 0.7% in both 173 reaction energies (0.01 eV) and 100 removal energies (0.03 eV).", "lowest_structure_in_r²SCAN+rVV10": "The added atoms lie on the surface, and break none of its back bonds. Still whole: 1 of the 1 HBr. At least one group is held only by a long bond or hydrogen bond, which the counts of bonds, here and in the removals, can leave out.", "reaction_energies_eV (negative is downhill)": [{"reaction": "HBr(g) → HBr(surface, split or whole)", "mean_from_the_starting_surface": {"r²SCAN+rVV10": -0.19, "RPBE": 0.15, "rev-vdW-DF2": -0.14, "HSE06": 0.02}, "methods_on_its_sign": "they disagree, though the two with dispersion agree"}], "the_modified_layer": {"about": "All in r²SCAN+rVV10, as means over each group. For the surface's own atoms, two numbers are the values before and after the modification. Bonds are judged by distance. A back bond joins two of the starting surface's atoms, other than H and terminal groups, and counts as broken once it's 25% longer or another atom has gone into it. ICOHP (more negative for a stronger covalent bond, and not a bond energy) and the bond order ICOBI come from our DFT code's own, still provisional projection, and compare only between bonds of the same elements. Bader's charges are left out where their basins are in doubt. Löwdin's depend on the projection, and show only trends.", "added_atoms": [{"atoms": "1 Br, bonded to 1 H", "height_over_those_Å": -0.13, "Bader_charge_e": -0.11, "Löwdin_charge_e": -0.12, "Br–H": {"length_Å": 1.42, "ICOHP_eV": -7.0, "ICOBI": 0.94}}, {"atoms": "1 H, bonded to 1 Br", "height_over_those_Å": 0.13, "Bader_charge_e": 0.15, "Löwdin_charge_e": 0.21, "H–Br": {"length_Å": 1.42, "ICOHP_eV": -7.0, "ICOBI": 0.94}}], "lowest_and_highest_added_atom_over_the_starting_top_Å": [1.9, 2.03], "mean_distance_to_the_nearest_like_added_atom_Å": {"Br": 11.04, "H": 11.04}, "broken_back_bonds_in_the_cell": 0, "held_by_hydrogen_bonds_alone": {"HBr": 1}}, "levels_eV": {"about": "The edges are the highest filled and lowest empty levels on the mesh, from the vacuum over the top face. The whole slab's are often states of its untreated back, so the upper half's take only levels with a third or more of their weight above about the starting slab's middle, and can jump by 1 eV or more as a level crosses that share. They are a thin slab's, which may be surface states, and aren't the bulk's ionisation energy or electron affinity.", "edges": {"r²SCAN+rVV10": {"before": {"whole_slab": [-8.9, -6.58], "upper_half": [-8.9, -6.58]}, "after": {"whole_slab": [-7.86, -6.51], "upper_half": [-7.86, -6.51]}}, "HSE06": {"before": {"whole_slab": [-9.62, -6.35], "upper_half": [-9.62, -6.35]}, "after": {"whole_slab": [-8.44, -6.3], "upper_half": [-8.44, -6.3]}}}, "rise_of_the_vacuum_level_over_the_held_atoms'_potential": {"r²SCAN+rVV10": -0.06, "RPBE": -0.05, "rev-vdW-DF2": -0.07, "HSE06": -0.04}}, "other_structures": {"others_that_r²SCAN+rVV10_relaxed_to_within_0.01_to_0.2_eV_a_cell": 1, "some_with_other_sites_or_bonds (which needn't be the next lowest)": [{"r²SCAN+rVV10_energy_above_this_one_eV_a_cell": 0.6, "added_atoms": "1 Br bonded to 1 Mo; 1 H bonded to 1 O. Broken bonds of the surface's own: 0."}, {"r²SCAN+rVV10_energy_above_this_one_eV_a_cell": 0.62, "added_atoms": "1 Br bonded to 1 Mo; 1 H bonded to 1 O. Broken bonds of the surface's own: 2."}]}, "structure": {"about": "Relaxed in r²SCAN+rVV10, in Cartesian Å, and without its 36 deepest atoms.", "cell": [[11.036, 0.0, 0.0], [0.0, 11.71, 0.0], [0.0, 0.0, 26.0]], "added": ["H 1.84 10.75 10.25", "Br 2.87 9.78 10.12"], "others": ["O 0.88 0.16 8.24", "O 4.65 0.19 8.23", "O 4.63 7.90 8.23", "O 8.27 4.03 8.22", "O 8.27 0.13 8.22", "O 0.85 7.89 8.22", "O 8.27 7.94 8.22", "O 0.92 4.03 8.22", "O 4.59 4.03 8.22", "Mo 0.91 0.29 6.57", "Mo 4.60 8.10 6.57", "Mo 4.60 0.30 6.57", "Mo 0.91 8.09 6.57", "Mo 8.27 4.20 6.56", "Mo 8.27 0.29 6.56", "Mo 8.27 8.10 6.56", "Mo 4.59 4.19 6.56", "Mo 0.91 4.19 6.56", "O 4.60 9.84 6.38", "O 0.91 9.83 6.38", "O 8.27 2.03 6.34", "O 8.27 5.93 6.34", "O 8.27 9.83 6.34", "O 4.59 5.93 6.33", "O 0.92 2.02 6.33", "O 0.91 5.93 6.33", "O 4.59 2.03 6.31", "O 2.75 11.70 6.06", "O 2.75 7.80 6.05", "O 6.43 3.90 6.03", "O 10.11 3.90 6.03", "O 10.11 11.70 6.03", "O 2.75 3.90 6.02", "O 6.44 11.70 6.02", "O 6.43 7.80 6.02", "O 10.11 7.80 6.01"]}, "run_times": ["r²SCAN+rVV10 relaxation of the starting surface in our DFT code, with other functionals' single points (72 atoms): 564 s on 16 vCPUs (AMD EPYC).", "r²SCAN+rVV10 relaxations of a gas in our DFT code, with other functionals' single points (2 atoms): 320 s on 8 vCPUs (AMD EPYC).", "relaxations with the treatment undone, on the learned potential PET-MAD-S (1.6): 23 s on 16 vCPUs (AMD EPYC 9755).", "HSE06 single points in our DFT code, from r²SCAN+rVV10's states (72 atoms): 723 s on 32 vCPUs (AMD EPYC 9755).", "basin hopping on the learned potentials PET-MAD-XS and PET-MAD-S (1.6), 2 runs (74 atoms): 932 to 1,010 s each on 16 vCPUs (AMD EPYC).", "r²SCAN+rVV10 relaxations of a coverage's candidates in our DFT code, with other functionals' single points, 2 runs (74 atoms): 672 to 2,764 s each on 16 vCPUs (AMD EPYC, AMD EPYC 9755).", "relaxations with a learned potential, and not DFT (74 atoms): 1 s on one shared H100.", "a look for atoms to remove, on the learned potential PET-MAD-S (1.6): 1 s on 16 vCPUs (AMD EPYC 9755).", "HSE06 single points in our DFT code, from r²SCAN+rVV10's states (74 atoms): 33 s on one H100."]}